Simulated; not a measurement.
{"formula": "Cs2NaBiCl6", "space_group": "Fm-3m", "property": "the gap in a hybrid whose share of exact exchange follows the crystal's screening", "method": {"name": "a dielectric-dependent hybrid, starting from the crystal as relaxed in r²SCAN+rVV10", "program": "dft", "run_in": "DD-r²SCANH with spin–orbit coupling", "in_general": "DD-r²SCANH is r²SCAN with a share 1/ε∞ of exact exchange at every range. Elements beyond Ni bring spin–orbit coupling, except beside some lanthanides. Zero-point motion, narrowing wide gaps by up to 1 eV, is omitted. Allowing for both, over 39 solids (Riemelmoser et al., 2026, Nat. Commun. 17, 8323) its mean error was 0.1 eV for gaps under 4.5 eV and 0.4 above. HSE06 rivals it only below 2 eV. The DFT code gives the permittivity and the levels, and our own scripts find the band edges among them.", "caveats": ["This hybrid has no fitted number, but its authors chose r²SCAN as its base by agreement with measured band gaps, and this crystal may have been among those compared."]}, "notes": ["That share is the inverse of the electronic permittivity, which by perturbation theory in r²SCAN is 2.97."], "values": {"band_gap_by_DD-r²SCANH_in_eV": 5.17, "excess_of_the_least_direct_gap_over_the_band_gap_by_DD-r²SCANH_in_eV": 0.35, "electronic_permittivity_by_r²SCAN": 2.97}, "structure": {"cell": {"a": 10.767}, "sites": [["Cs", "8c", 0.25, 0.25, 0.25], ["Na", "4a", 0, 0, 0], ["Bi", "4b", 0.5, 0.5, 0.5], ["Cl", "24e", 0.2502, 0, 0]], "relaxed_in": "r²SCAN+rVV10", "starting_structure": "a measured one from the Crystallography Open Database"}, "notes_on_the_results": {"notes": ["The DFT code calculated the crystal as relaxed in r²SCAN+rVV10, with no atom moved, in the dielectric-dependent hybrid DD-r²SCANH, which here is r²SCAN with 33.7% exact exchange at every range.", "Band gap in DD-r²SCANH, with spin–orbit coupling: 5.17 eV, indirect, from W to Γ. The least direct gap is 5.52 eV, at L. Without the coupling the band gap is 6.20 eV."]}, "run_times": {"this_calculation": ["r²SCAN DFPT permittivity and Born charges with their ground state (10 atoms, 3×3×3 k-mesh, further k-points of its own for the field's response): 26 s on 4 vCPUs (AMD EPYC).", "r²SCAN-based global hybrid single point with band energies (10 atoms, 16 k-points, bands at 2 k-points): 57 s on 16 vCPUs (AMD EPYC).", "r²SCAN+SOC single point with band energies (10 atoms, 3×3×3 k-mesh, with a search for the band edges over many further k-points): 8 s on 16 vCPUs (AMD EPYC).", "r²SCAN-based global hybrid+SOC single point with band energies (10 atoms, 16 k-points, bands at 2 k-points): 81 s on 16 vCPUs (AMD EPYC).", "Together these used 41 vCPU-minutes."]}}